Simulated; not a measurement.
{"formula": "Mg2InNbN4", "space_group": "Pmn2_1", "property": "Bader charges", "method": {"name": "r²SCAN, with Bader's analysis of the density", "program": "our DFT code", "known_error": "In our tests on over 100 crystals, our DFT code's and VASP's mean charges of an element differed by 0.01 e in the median, and by about 0.3 e at most, in perchlorates, where our DFT code's match a calculation with all the electrons."}, "notes": ["A Bader charge is not an oxidation state: in a salt it's usually smaller, and in an alloy it also counts how the atoms share the space.", "Our own script averages the atoms' charges, and gives any maximum of the density on a bond between two like atoms of a non-metal or metalloid to those atoms.", "The remaining notes are on the crystal's structure and ground state.", "The gap in r²SCAN is typically 20 to 30% too narrow, by our tests."], "values": {"mean_charges_e": {"Mg": 1.7, "In": 1.56, "Nb": 2.35, "N": -1.83}, "mean_basin_volumes_Å3": {"Mg": 5.3, "In": 15.2, "Nb": 11.7, "N": 18.0}}, "structure": {"cell": {"a": 6.859, "b": 5.931, "c": 5.389}, "sites": [["Mg", "4b", 0.2488, 0.1661, 0], ["In", "2a", 0, 0.3347, 0.4992], ["Nb", "2a", 0, 0.6707, 0.9949], ["N", "2a", 0, 0.3538, 0.0951], ["N", "2a", 0, 0.6785, 0.6355], ["N", "4b", 0.2335, 0.8289, 0.1095]], "relaxed_in": "r²SCAN", "starting_structure": "a calculated one from the Alexandria database"}, "ground_state": {"method": "r²SCAN", "program": "our DFT code", "energy_above_hull_meV_per_atom": 34, "magnetic_order": "none"}, "run_times": {"this_property": ["Our DFT code, r²SCAN single point with Bader charges (16 atoms, 180 k-points): 29 s on 4 vCPUs (AMD EPYC)."]}}